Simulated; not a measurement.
{"formula": "YHfGa3", "space_group": "Cmcm", "property": "electric field gradients and quadrupole couplings", "method": {"name": "r²SCAN", "program": "dft", "known_error": "In our tests on 74 crystals, 83 quadrupole couplings of various elements lay typically 10% from the measured ones, and within 25% four times in five, though small ones can be far off."}, "notes": ["The gradients are for atoms at rest. Vzz is the tensor's principal value of largest size. A coupling is the size of eQVzz/h, for the isotope's tabulated quadrupole moment Q (Stone, IAEA, INDC(NDS)-0833, 2021). A site's number counts its element's sites in the structure's order.", "Spin–orbit coupling is left out, which can move the gradients at and beside Hf. In our tests it moved some heavy elements' by next to nothing, and Bi's in Bi₂Se₃ by over half."], "caution": "Some of these results are doubtful; see the notes after them.", "structure": {"cell": {"a": 3.992, "b": 24.753, "c": 3.999}, "sites": [["Y", "4c", 0, 0.0761, 0.25], ["Hf", "4c", 0, 0.7929, 0.25], ["Ga", "4c", 0, 0.3763, 0.25], ["Ga", "4c", 0, 0.4745, 0.25], ["Ga", "4c", 0, 0.6825, 0.25]], "relaxed_in": "r²SCAN", "starting_structure": "a calculated one from the Alexandria database"}, "values": {"sites": {"Y": {"Vzz_1e21_V_per_m2": -2.09, "asymmetry": 0.05}, "Hf": {"Vzz_1e21_V_per_m2": -9.81, "asymmetry": 0.2, "isotope": "177Hf", "quadrupole_coupling_size_MHz": 799, "highest_NQR_line_MHz": 171}, "Ga1": {"Vzz_1e21_V_per_m2": -3.9, "asymmetry": 0.51, "Vzz_axis": "along a", "isotope": "69Ga", "quadrupole_coupling_size_MHz": 16.1, "highest_NQR_line_MHz": 8.39}, "Ga2": {"Vzz_1e21_V_per_m2": -2.59, "asymmetry": 0.69, "Vzz_axis": "along c", "isotope": "69Ga", "quadrupole_coupling_size_MHz": 10.7, "highest_NQR_line_MHz": 5.77}, "Ga3": {"Vzz_1e21_V_per_m2": -0.98, "asymmetry": 0.47, "Vzz_axis": "along a", "isotope": "69Ga", "quadrupole_coupling_size_MHz": 4.06, "highest_NQR_line_MHz": 2.1}}}, "ground_state": {"method": "r²SCAN", "program": "dft", "energy_above_hull_meV_per_atom": 47, "magnetic_order": "none"}, "notes_on_the_results": {"notes": ["By Löwdin's projections, Ga1's p orbital along the axis of Vzz holds 0.93 electrons, and the two across it 0.77 each on average; Ga2's p orbital along the axis of Vzz holds 0.80 electrons, and the two across it 0.82 each on average; Ga3's p orbital along the axis of Vzz holds 0.90 electrons, and the two across it 0.83 each on average. These counts move charge from anions to cations, so they compare only between sites with like neighbours, and to about 0.03 electron. In our tests an imbalance of under 0.2 electron followed the gradient poorly.", "At Y and Hf, a coarser mesh of k-points may change the gradient by up to a quarter, or by 0.04 × 10²¹ V/m² where it is small."]}, "run_times": {"this_property": ["r²SCAN single point with electric field gradients, 2 runs (10 atoms): 18 s (960 k-points) and 30 s (2,520 k-points) on 16 vCPUs (AMD EPYC).", "r²SCAN single point (10 atoms, 560 k-points): 9 s on 16 vCPUs (AMD EPYC).", "Together these used 15 vCPU-minutes."]}}